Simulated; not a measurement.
{"formula": "K2Mg(H2P2O7)2·2H2O", "space_group": "P-1", "property": "elastic stiffness", "method": {"name": "r²SCAN, from the stresses under strains of about 1% with the atoms relaxed, at 0 K", "program": "dft", "known_error": "In our tests of r²SCAN on semiconductors and insulators without moments, the bulk modulus was typically 6% from the measured one (167 crystals), and the shear modulus 4%, mostly too high (57)."}, "notes": ["The constants are the independent ones, in Voigt's notation, with x along a and y in the plane of a and b.", "The first three moduli are a polycrystal's, as Hill's means of Reuss's and Voigt's bounds, and they give the sound speeds and the Debye temperature. The hydrostatic bulk modulus is a single crystal's, in the limit of zero pressure. The minimum conductivity is Cahill's estimate of what vibrations alone would carry in the same solid fully disordered, at high temperature, and isn't the crystal's.", "An elastically stable crystal can still have unstable vibrations.", "The remaining notes are on the crystal's structure and ground state.", "The gap in r²SCAN is typically 20 to 30% too narrow, by our tests."], "values": {"bulk_modulus_GPa": 24.5, "shear_modulus_GPa": 13.7, "young_modulus_GPa": 34.6, "poisson_ratio": 0.26, "elastically_stable": true, "elastic_constants_GPa": {"C11": 66.7, "C12": 11.0, "C13": 3.6, "C22": 54.9, "C23": 15.8, "C33": 53.4, "C44": 12.3, "C55": 8.3, "C66": 9.6, "C14": 0.4, "C15": 3.4, "C16": 5.9, "C24": 4.2, "C25": 3.5, "C26": 0.0, "C34": 6.3, "C35": 4.9, "C36": 0.3, "C45": -0.1, "C46": 0.2, "C56": 1.6}, "density_g_per_cm3": 2.28, "hydrostatic_bulk_modulus_GPa": 22.8, "bulk_modulus_bounds_GPa": [22.8, 26.2], "shear_modulus_bounds_GPa": [11.7, 15.7], "universal_anisotropy_index": 1.8, "bulk_over_shear_modulus": 1.79, "young_moduli_along_x_y_z_GPa": [60.5, 47.7, 44.6], "linear_compressibilities_along_x_y_z_per_TPa": [13.5, 12.8, 17.6], "longitudinal_sound_speed_km_per_s": 4.33, "transverse_sound_speed_km_per_s": 2.45, "mean_sound_speed_km_per_s": 2.73, "debye_temperature_K": 359, "minimum_lattice_thermal_conductivity_W_per_m_K": 1.0}, "measured": ["Measured on KMg0.5(H2P2O7)(H2O) (alloy, triclinic, P-1): density 2.257 g/cm³ (X-ray density)."], "structure": {"cell": {"a": 6.829, "b": 7.374, "c": 7.58, "alpha": 80.6, "beta": 72.13, "gamma": 82.76}, "sites": [["K", "2i", 0.3832, 0.7593, 0.2063], ["Mg", "1a", 0, 0, 0], ["H", "2i", 0.118, 0.3119, 0.782], ["H", "2i", 0.1298, 0.1748, 0.6406], ["H", "2i", 0.2552, 0.4499, 0.0288], ["H", "2i", 0.4463, 0.2259, 0.4248], ["P", "2i", 0.1772, 0.2237, 0.2532], ["P", "2i", 0.2514, 0.6845, 0.7413], ["O", "2i", 0.056, 0.2047, 0.7668], ["O", "2i", 0.0642, 0.7269, 0.6483], ["O", "2i", 0.2005, 0.1032, 0.1053], ["O", "2i", 0.2372, 0.8215, 0.8712], ["O", "2i", 0.2477, 0.4852, 0.83], ["O", "2i", 0.2644, 0.1432, 0.4108], ["O", "2i", 0.2707, 0.4125, 0.1609], ["O", "2i", 0.4365, 0.7101, 0.5601]], "relaxed_in": "r²SCAN", "starting_structure": "a measured one from the Crystallography Open Database"}, "ground_state": {"method": "r²SCAN", "program": "dft", "energy_above_hull_meV_per_atom": 0, "magnetic_order": "none"}, "run_times": {"this_property": ["r²SCAN relaxation in a fixed cell for the elastic constants, 13 runs (31 atoms, 60 k-points): from 14 s (2 steps) to 37 s (8 steps) on 16 vCPUs (AMD EPYC), summing to 6.5 min."]}}